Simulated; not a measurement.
{"formula": "Cs4CaNp3O12", "space_group": "Im-3m", "property": "refractive index and optical absorption", "method": {"name": "r²SCAN by independent particles, moved to HSE06's gap, without excitons, local fields, phonons or spin–orbit coupling", "program": "dft", "known_error": "We have no test on magnets, and in our tests on 54 other crystals with direct gaps over 1.2 eV, it missed the refractive index measured below the gap by 3% on average."}, "notes": ["In a magnet one shift for all transitions is crude, and those within an ion's own shell, which colour many such crystals, are missing. With Np, spin–orbit coupling could lower the edge by anything from almost nothing to about 1.2 eV, and no value from this spectrum is corrected for that. If p, d or f levels of Np form a band edge, spin–orbit coupling mixes them, which can brighten a weak or forbidden transition, though not one that parity forbids. r²SCAN misplaces the f levels of Np, so the transitions from or to them are unreliable.", "Spin–orbit coupling, which is left out, splits a partly filled f shell, and may change the gap and this spectrum markedly.", "The onsets share the error of HSE06's gap. We have no test on such magnets, and in our tests on four magnetic dioxides of actinides HSE06 missed the measured gap by 0.3 eV on average.", "The remaining notes are on the crystal's structure and ground state.", "A partly filled 5f shell has several states in r²SCAN, and a calculation can end in one that is up to 0.1 eV per atom above the lowest, with another gap and another ranking of the magnetic orders.", "The ground state's moments on neptunium are the spins alone, without the orbital moments that spin–orbit coupling brings. The real moments on neptunium, and their order, may be quite different, or they may vanish.", "r²SCAN puts the filled 5f levels of neptunium too high and the empty ones too low, so the real gap may be much wider than r²SCAN's, as it was by 1.5 to 2 eV in our tests of three dioxides.", "With spin–orbit coupling a gap in r²SCAN is usually too narrow, so it needn't be nearer the real one than the gap without.", "r²SCAN can choose the wrong magnetic order, or give one to a crystal that really has none."], "caution": "The crystal's structure or ground state is in some doubt; see the notes after the results.", "structure": {"cell": {"a": 8.775}, "sites": [["Cs", "8c", 0.25, 0.25, 0.25], ["Ca", "2a", 0, 0, 0], ["Np", "6b", 0, 0.5, 0.5], ["O", "12d", 0.25, 0, 0.5], ["O", "12e", 0.2805, 0, 0]], "relaxed_in": "r²SCAN", "starting_structure": "a calculated one from the Alexandria database"}, "values": {"refractive_index_at_long_wavelengths": 2.1, "electronic_permittivity": 4.41, "refractive_index_at_589_nm": 2.18, "abbe_number": 18, "onset_of_direct_absorption_at_1_per_μm_eV": 3.71, "onset_above_band_gap_eV": 0.44, "onset_of_direct_absorption_at_10_per_μm_eV": 3.93, "direct_absorption_at_589_nm_per_μm": 0, "efficiency_of_an_ideal_solar_cell_0.5_μm_thick_by_direct_absorption_percent": 0.5}, "ground_state": {"method": "r²SCAN", "program": "dft", "energy_above_hull_meV_per_atom": 30, "magnetic_order": "antiferromagnetic"}, "notes_on_the_results": {"notes": ["Every transition is moved up by 1.56 eV, which makes the least direct gap 3.27 eV, as in HSE06. That is also its band gap. The calculated cell, of 40 atoms, is nearly 8 copies of a smaller one, whose bands it folds together, so the least direct gap here may be an indirect gap of that smaller cell.", "The transition across r²SCAN's least direct gap is forbidden or nearly so: its Kane energy 2|p|²/m is under 0.01 eV. The first transition at that point whose mean Kane energy is 1 eV or more lies 0.67 eV higher.", "Direct absorption that is under 1 per μm, but can still matter in a thick piece, begins at the least direct gap of 3.27 eV.", "Up to 10 eV, the mean ε₂, smoothed by 0.1 eV, has peaks of 4.5 at 4.1 eV, 3.5 at 4.8 eV, 3.7 at 6.6 eV and 4.1 at 9.7 eV.", "The remaining notes are on the crystal's structure and ground state.", "The ground state's band edges weren't searched for again with spin–orbit coupling, so its gap with that may be too wide."]}, "run_times": {"this_property": ["HSE06 single point with band energies, 2 runs (40 atoms, 3×3×3 k-mesh, bands at 4 k-points, spin-polarised): 8.4 to 10 min each on 32 vCPUs (Intel Xeon).", "PBEsol+U single point, 2 runs (40 atoms, 4 k-points, spin-polarised): 22 to 35 s each on 4 vCPUs (Intel Xeon).", "PBEsol+U search for the lowest filling of the orbitals (40 atoms, 4 k-points, spin-polarised, light settings): 34 s on 4 vCPUs (Intel Xeon).", "r²SCAN single point with independent-particle optics, 2 runs (40 atoms, 54 k-points, spin-polarised): 43 s (1 k-point for the optics, 142 empty bands) and 90 min (218 empty bands, k·p interpolation between the k-points) on 16 vCPUs (Intel Xeon).", "Together these used 34 vCPU-hours."]}}